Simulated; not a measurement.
{"material": "perovskite BaZrO₃ with 1 Zn for Ba in 8 formula units, stress-free", "wanted": "its permittivity, soft modes and gap, as a capacitor's dielectric", "series": ["perovskite BaZrO₃ with 1 M for Ba in 8 formula units, stress-free: M changes", "perovskite BaMO₃ with 1 Zn for Ba in 8 formula units, stress-free: M changes", "perovskite AZrO₃ with 1 Zn for A in 8 formula units, stress-free: A changes"], "method": "Plane-wave PAW DFT in VASP 6.6.1 (a patched build, r10), at 0 K and without spin, in a neutral periodic cell, Ba₇ZnZr₈O₂₄. It has a cutoff of 600 eV, mostly the GW potentials, a correction for Pulay stress, and 8 k-points, moved a quarter of a step off Γ. The learned potential PET-MAD searched for distortions from 34 shaken starts, and PBEsol relaxed its lowest 2 minima and went on from the lowest. Each functional relaxed the atoms and the lattice itself, and went on downhill wherever a vibration at Γ was unstable, alone or with a strain, whose stiffness was taken from the learned potential. So only distortions with this cell's period were tried. Force constants are by central differences: along all 117 directions in PBEsol, and along the soft and polar ones (24 in r²SCAN+rVV10 and 27 in the LDA) in the others, with PBEsol's between the rest. Optical permittivities and Born charges are by perturbation theory, which VASP doesn't have for meta-GGAs. So each permittivity that is labelled r²SCAN+rVV10 has that functional's structure and forces, but PBEsol's optical part and Born charges on that structure. For fields of 1 MV/cm, the atoms are relaxed at fixed strain under the field's forces on their zero-field Born charges, with the symmetry that the field leaves. Gaps are on a finer mesh through Γ. A hybrid's is for the r²SCAN+rVV10 structure, as PBEsol's gap there plus the hybrid's change from it on a coarse mesh. The dielectric-dependent hybrid is PBE0 with its share of exact exchange set to 1 over PBEsol's mean optical permittivity there. In r²SCAN+rVV10 the force on an atom of Zn has a numerical ripple as it crosses the real-space grid. That was measured by sliding the whole crystal rigidly, at one k-point, and taken off the force constants, though some of it remains in the structure and in the values in a field. ", "definitions": "Permittivities are relative and at fixed strain, for one domain with classical ions at 0 K, and have no part from moving walls, hopping defects or carriers. a, b and c are the conventional axes of the ideal perovskite structure, as this cell deforms them. Where it shears them, values along a, b and c are along the three perpendicular directions that lie nearest to them. A mean is a third of the trace. A numerical range is for every force constant being 0.1 eV/Å² stiffer or softer, and a permittivity is given as over a value where a direction that carries a dipole is too flat to resolve. The permittivity between two fields is the change in electric displacement over the change in field, each applied to the relaxed cell. An axis's soft mode is the lowest transverse vibration that gives at least a tenth of the ions' permittivity along it, or else the one that gives most. Where several give about a tenth, a slight change in the forces can change which that is. A negative frequency is an imaginary one. A polar distortion is one that allows a polarisation which the ions on their ideal sites wouldn't, and may be only a dopant's off-centring. Shifts are from the nearest ideal sites, less the anions' mean shift. Their polarisation has no part from the electrons, and includes that of the atoms that move around a dopant or vacancy, which isn't ferroelectricity. Space groups hold within 0.012 Å, and coordinations are Hoppe's effective ones. A cell's framework is the bonds of the cations on Zr's sites, up to 1.3 times each one's mean length. The cell counts as its phase while it keeps most of the ideal framework's bonds, gains few others, and keeps roughly its shape, so it may be tilted, distorted, or rebuilt around a dopant.", "known_errors": ["Against measurements, where the first method is judged by marks that were set beforehand. In these checks alone, a cell with any polar distortion counts as having a 1/ε of 0, since none of the measured crystals is ferroelectric.", "1/ε of zirconates, hafnates, scandates and like perovskites at room temperature, in r²SCAN+rVV10, PBEsol and the LDA: 22 values are off by a mean 10%, 13% and 11%, or with signs −2.5%, −8% and −2.3% (mark 20%). That passes.", "1/ε between undoped oxides or their axes, in r²SCAN+rVV10, PBEsol and the LDA: 20 changes are off by 23%, 24% and 26% of their mean size (mark 50%); the sign is right in 20, 20 and 20 of 20 (mark 80%). That passes. Scored again afterwards, with each polar cell's own permittivity: 20 changes are off by 24%, 26% and 26% of their mean size; the sign is right in 20, 19 and 20 of 20.", "1/ε with doping or alloying, in rutile, perovskites and MgO, where Al in rutile has only a sign, in r²SCAN+rVV10, PBEsol and the LDA: 7 changes are off by 132%, 122% and 136% of their mean size (mark 50%); the sign is right in 8, 5 and 7 of 10 (mark 80%). That misses. Scored again afterwards, with each polar cell's own permittivity: 7 changes are off by 62%, 72% and 63% of their mean size; the sign is right in 8, 6 and 7 of 10.", "The permittivity in a field has no check against measurements for such oxides.", "Undoped oxides' soft modes at room temperature, in r²SCAN+rVV10, PBEsol and the LDA: 11 values are off by a mean 17%, 27% and 15%, or with signs −14%, −27% and −9% (mark 15%). That misses.", "Undoped oxides' lattice constants at room temperature, in r²SCAN+rVV10, PBEsol and the LDA: 12 values are off by a mean 0.2%, 0.3% and 1.2%, or with signs −0.2%, −0.3% and −1.2% (mark 0.5%). That passes.", "Undoped oxides' optical permittivity, which for the first method is PBEsol's on its structure, in r²SCAN+rVV10, PBEsol and the LDA: 7 values are off by a mean 15%, 16% and 15%, or with signs 15%, 16% and 15% (mark 10%). That misses.", "Undoped oxides' gaps, mostly optical ones, in HSE06, the dielectric-dependent hybrid, r²SCAN+rVV10, PBEsol and the LDA: 18 values are off by a mean 8%, 6%, 29%, 42% and 40%, or with signs −2.6%, 3.0%, −29%, −42% and −40% (mark 10%); 11 changes are off by 38%, 20%, 38%, 48% and 43% of their mean size (mark 50%); the sign is right in 10, 11, 10, 9 and 10 of 11 (mark 80%). That passes.", "A ferroelectric cell's permittivity is that of one frozen domain. So a dopant or strain that makes it more polar can lower it here, and yet raise it at room temperature, by bringing the Curie point nearer. No such permittivity has a check against measurements.", "A finer k-mesh moved a soft mode's force constant by up to 0.1 eV/Å² in rutile, anatase and SrTiO₃, which is about 3% of a permittivity of 100, and 30% of one of 1,000. Equivalent axes can differ by as much. Four cases were repeated whole on finer meshes, which moved their gaps by under 1%.", "In the first 63 repeats in Quantum ESPRESSO, with other potentials, PBEsol's 1/ε differed by a median 3%. Soft crystals differed more: KTaO₃'s permittivity was about 330 here and 2,500 there, and BaO's 109 and 75.", "A doped cell is one arrangement, and not an average over them. So the arrangement, and the cell's shape, can decide the sign of a change, and of a trend with the share.", "The learned potential slightly favours polar forms. Of the first 135 cells that were searched again from another seed, two ended lower, by 1 and 4 meV per formula unit. "], "doubts": ["Some of these results are doubtful; see the notes after them."], "static_permittivity_along_a_b_c": {"r²SCAN+rVV10": [33.4, 35.0, 34.5], "PBEsol": [36.9, 38.9, 38.9], "LDA": [33.2, 35.3, 35.2]}, "mean_static_permittivity": {"r²SCAN+rVV10": 34.3, "PBEsol": 38.2, "LDA": 34.6}, "principal_static_permittivities": {"r²SCAN+rVV10": [32.0, 33.2, 37.8], "PBEsol": [34.6, 36.9, 43.3], "LDA": [31.2, 33.2, 39.4]}, "optical_permittivity_along_a_b_c": {"PBEsol on the r²SCAN+rVV10 structure": [4.9, 4.86, 4.96], "PBEsol": [4.9, 4.86, 4.95], "LDA": [4.89, 4.85, 4.94]}, "along c (the most polarisable axis in PBEsol)": {"static_permittivity's_numerical_range": {"r²SCAN+rVV10": [33.8, 35.4], "PBEsol": [37.9, 40.1], "LDA": [34.4, 36.2]}, "permittivity_between_fields_of_±1_MV_per_cm": {"r²SCAN+rVV10": 34.5, "PBEsol": 38.9, "LDA": 35.3}, "polarisation_gained_in_each_field_uC_per_cm2": {"r²SCAN+rVV10": [2.95, 2.98], "PBEsol": [3.33, 3.37], "LDA": [3.03, 3.03]}, "energy_stored_in_each_field_J_per_cm3": {"r²SCAN+rVV10": [1.46, 1.5], "PBEsol": [1.66, 1.69], "LDA": [1.52, 1.52]}}, "soft_mode_along_a_b_c_per_cm": {"r²SCAN+rVV10": [211, 202, 214], "PBEsol": [201, 192, 219], "LDA": [206, 196, 228]}, "its_share_of_the_ions'_permittivity": {"r²SCAN+rVV10": [0.24, 0.17, 0.09], "PBEsol": [0.1, 0.19, 0.11], "LDA": [0.12, 0.17, 0.2]}, "the_cell's_lowest_and_highest_optical_vibration_per_cm": {"PBEsol": [62, 784]}, "gap_eV": {"r²SCAN+rVV10": 3.88, "PBEsol": 3.37, "LDA": 3.4, "HSE06": 4.92, "dielectric-dependent hybrid": 5.24}, "dielectric-dependent_hybrid's_share_of_exact_exchange": 0.204, "space_group": {"r²SCAN+rVV10": "P1, with a polar distortion", "PBEsol": "P1, with a polar distortion", "LDA": "P1, with a polar distortion"}, "a_b_c_A": {"r²SCAN+rVV10": [4.194, 4.186, 4.16], "PBEsol": [4.18, 4.173, 4.147], "LDA": [4.148, 4.14, 4.116]}, "angles_deg": {"r²SCAN+rVV10": [90.1, 90.4, 90.6], "PBEsol": [90.1, 90.4, 90.6], "LDA": [90.1, 90.3, 90.7]}, "volume_per_formula_unit_A3": {"r²SCAN+rVV10": 73.03, "PBEsol": 72.32, "LDA": 70.67}, "mean_polar_shift_of_Zr_along_a_b_c_A": {"r²SCAN+rVV10": [-0.06, 0.045, 0.012], "PBEsol": [-0.062, 0.046, 0.012], "LDA": [-0.061, 0.045, 0.012]}, "polarisation_of_the_ions'_shifts_by_formal_charges_uC_per_cm2": {"r²SCAN+rVV10": 15.9, "PBEsol": 16.5, "LDA": 16.7}, "mean_angle_at_the_anions_that_join_octahedra_deg": {"r²SCAN+rVV10": 166.5, "PBEsol": 165.4, "LDA": 164.9}, "what_explains_them_in_r²SCAN+rVV10": {"by_element": {"Ba": {"mean_bond_A": 2.896, "shortest_bond_A": 2.696, "coordination": 10.7, "largest_shift_A": 0.15, "mean_PBEsol_born_charge_along_a_b_c_e": [2.74, 2.74, 2.67]}, "Zn": {"mean_bond_A": 2.058, "shortest_bond_A": 1.983, "coordination": 3.9, "largest_shift_A": 1.17, "mean_PBEsol_born_charge_along_a_b_c_e": [1.88, 2.07, 2.43]}, "Zr": {"mean_bond_A": 2.102, "shortest_bond_A": 2.019, "coordination": 5.9, "largest_shift_A": 0.17, "mean_PBEsol_born_charge_along_a_b_c_e": [5.96, 5.87, 6.11]}, "O": {"largest_shift_A": 0.63, "mean_PBEsol_born_charge_along_a_b_c_e": [-2.87, -2.84, -2.92]}}, "framework's_bonds": {"ideal": 48, "lost": 0, "new": 0}, "valence_edge": {"over_the_mean_potential_at_the_oxygen_cores_eV": 121.78, "elements'_shares": {"O": 0.99}}, "conduction_edge": {"over_the_mean_potential_at_the_oxygen_cores_eV": 125.66, "elements'_shares": {"Zr": 0.8, "O": 0.09, "Ba": 0.06, "Zn": 0.05}}}, "changes": {"from": "perovskite BaZrO₃, stress-free", "1000 over the mean static permittivity": {"r²SCAN+rVV10": 8.5, "PBEsol": 8.2, "LDA": 8.4, "methods_agree_on_the_sign": "yes"}, "the permittivity between fields of ±1 MV/cm along the most polarisable axis": {"r²SCAN+rVV10": -13.9, "PBEsol": -17.3, "LDA": -14.5, "methods_agree_on_the_sign": "yes"}, "the gap, in eV": {"r²SCAN+rVV10": 0.14, "PBEsol": 0.12, "LDA": 0.12, "HSE06": 0.17, "dielectric-dependent hybrid": 0.17, "methods_agree_on_the_sign": "yes"}}, "r²SCAN+rVV10_structure": {"cell_A": [[8.387, -0.043, -0.026], [-0.043, 8.373, -0.01], [-0.026, -0.01, 8.32]], "fractional_positions": {"Ba": "0.0080 0.9936 0.0004; 0.0084 0.5040 0.0047; 0.0023 0.5036 0.5003; 0.4933 0.9949 0.9978; 0.4894 0.9994 0.4977; 0.4909 0.5065 0.0011; 0.4954 0.5037 0.4987", "Zn": "0.8919 0.0724 0.5203", "Zr": "0.2467 0.2473 0.2501; 0.2428 0.2426 0.7414; 0.2497 0.7526 0.2527; 0.2471 0.7499 0.7468; 0.7501 0.2572 0.2477; 0.7408 0.2566 0.7579; 0.7571 0.7546 0.2576; 0.7532 0.7519 0.7491", "O": "0.2258 0.2538 0.9933; 0.0024 0.2704 0.2645; 0.2502 0.9991 0.2332; 0.2829 0.2490 0.4956; 0.9954 0.2131 0.6956; 0.2701 0.9958 0.7605; 0.2605 0.7396 0.9996; 0.0047 0.7278 0.2381; 0.2710 0.4986 0.2491; 0.2597 0.7423 0.4996; 0.0016 0.7495 0.7649; 0.2358 0.4930 0.7437; 0.7736 0.2147 0.9999; 0.5061 0.2334 0.2271; 0.7911 0.0034 0.3150; 0.7340 0.2742 0.5009; 0.5003 0.2547 0.7668; 0.7465 0.9991 0.7080; 0.7484 0.7865 0.0045; 0.5083 0.7680 0.2550; 0.7416 0.5008 0.2267; 0.7537 0.7106 0.5034; 0.5039 0.7355 0.7504; 0.7652 0.4965 0.7804"}}, "notes_on_the_results": {"doubts": ["In r²SCAN+rVV10, PBEsol and the LDA the cell is polar, so its permittivity may be a frozen ferroelectric's, and far from that at room temperature."]}, "run_times": ["a search with the learned potential PET-MAD (40 atoms): 155 s on 16 vCPUs (Intel Xeon).", "PBEsol relaxation in VASP, 3 runs (40 atoms): 286 to 497 s each on 32 vCPUs (AMD EPYC, Intel Xeon).", "PBEsol forces on displaced atoms in VASP, 13 runs (40 atoms): 1,403 to 2,762 s each on 32 vCPUs (AMD EPYC, Intel Xeon).", "r²SCAN+rVV10 relaxation in VASP, 2 runs (40 atoms): 1,258 to 2,317 s each on 32 vCPUs (AMD EPYC, Intel Xeon).", "PBEsol permittivity and Born charges by perturbation theory in VASP, 2 runs (40 atoms): 1,539 to 1,689 s each on 32 vCPUs (AMD EPYC).", "r²SCAN+rVV10 forces on displaced atoms in VASP, 11 runs (40 atoms): 1,137 to 2,042 s each on 32 vCPUs (AMD EPYC, Intel Xeon).", "r²SCAN+rVV10 forces on a crystal that slides across the grid in VASP, 2 runs (40 atoms): 1,355 to 2,461 s each on 16 vCPUs (AMD EPYC).", "r²SCAN+rVV10 relaxation under constant forces in VASP, 2 runs (40 atoms): 1,846 to 2,511 s each on 32 vCPUs (AMD EPYC).", "r²SCAN+rVV10 levels on a fine mesh in VASP (40 atoms): 923 s on 32 vCPUs (Intel Xeon).", "PBEsol relaxation under constant forces in VASP, 2 runs (40 atoms): 398 to 439 s each on 32 vCPUs (AMD EPYC, Intel Xeon).", "PBEsol levels on a fine mesh in VASP, 2 runs (40 atoms): 573 to 857 s each on 32 vCPUs (AMD EPYC, Intel Xeon).", "LDA relaxation in VASP (40 atoms): 688 s on 32 vCPUs (AMD EPYC).", "LDA forces on displaced atoms in VASP, 7 runs (40 atoms): 213 to 1,915 s each on 32 vCPUs (AMD EPYC, Intel Xeon).", "LDA permittivity and Born charges by perturbation theory in VASP (40 atoms): 1,231 s on 32 vCPUs (AMD EPYC).", "LDA relaxation under constant forces in VASP, 2 runs (40 atoms): 405 to 472 s each on 32 vCPUs (AMD EPYC).", "LDA levels on a fine mesh in VASP (40 atoms): 616 s on 32 vCPUs (AMD EPYC).", "HSE06 single point in VASP (40 atoms): 1,179 s on 32 vCPUs (AMD EPYC).", "dielectric-dependent hybrid single point in VASP (40 atoms): 851 s on 32 vCPUs (AMD EPYC)."]}